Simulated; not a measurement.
{"formula": "Na2MnF4", "space_group": "Pbam", "property": "orbital make-up of the electronic states", "method": {"name": "r²SCAN+U (U = 1.7 eV on Mn), with Löwdin's projections of the states", "program": "our DFT code", "known_error": "In our tests on eleven compounds of Cr to Ni, VASP's U, which acts on other orbitals than our DFT code's, gave the d states 1 to 9 points more of the valence edge, in one made the lowest empty state another band's, and moved the d states' centre up by up to 0.4 eV and the anion's p down by up to 0.6 in the five where those were compared, while another choice of orbitals often changes a share by 10 to 60% of itself."}, "notes": ["Our DFT code projects the states on free atoms' orbitals, made orthogonal by Löwdin's method, and our own script averages over energy, so counts and shares are approximate.", "A shell's centre is the mean energy of the middle 80% of its filled states, over all its element's atoms, and its marks are the means around their 10% and 90% points. Its count includes its share of the bonds, so a formally empty shell has one too.", "What a shell has below the lowest energy that is counted, as in the 2s bands of N, O and F, is left out, so its count can be short.", "Energies are from the valence-band top, and states are counted down to −12 eV. A shell may have gaps between its marks, so its centre is a mean and needn't be a level. Weight in a distant band can pull a mark far out, and the centre too.", "The U lowers the filled states of the shell that it acts on and raises the empty ones, so these figures depend on its size.", "The shares of the highest filled and the lowest empty state are means over any states that are degenerate with them. Those within 0.3 eV can differ, since a flatter band nearby can outweigh that state.", "The remaining notes are on the crystal's structure and ground state.", "In our tests on five chlorides and bromides, the gap in r²SCAN with a U was up to 1.5 eV too narrow. We have tested no fluoride, whose gap may be several eV too narrow.", "r²SCAN+U can choose the wrong magnetic order, or give one to a crystal that really has none."], "caution": "Some of these results are doubtful; see the notes after them.", "structure": {"cell": {"a": 5.616, "b": 9.65, "c": 3.26}, "sites": [["Na", "4g", 0.0675, 0.3185, 0], ["Mn", "2b", 0, 0, 0.5], ["F", "4g", 0.2381, 0.0433, 0], ["F", "4h", 0.142, 0.801, 0.5]], "relaxed_in": "r²SCAN+U (U = 1.7 eV on Mn)", "starting_structure": "a calculated one, made by putting other elements into a structure from the Materials Project or the Crystallography Open Database and relaxing it with the learned potential PET-OMat"}, "values": {"filled_shells": {"Mn 3d": {"electrons_per_atom": 5.2, "centre_eV": -1.93, "lower_mark_eV": -5.2, "upper_mark_eV": -0.2}, "F 2p": {"electrons_per_atom": 5.8, "centre_eV": -4.22, "lower_mark_eV": -5.3, "upper_mark_eV": -3.1}}, "shares_within_0.3_eV_of_the_valence_band_top_percent": {"Mn 3d": 67, "F 2p": 31, "the rest": 2}, "shares_within_0.3_eV_of_the_conduction_band_bottom_percent": {"F 2p": 3, "Mn 3d": 1, "the rest": 96}, "shares_of_the_highest_filled_state_percent": {"Mn 3d": 67, "F 2p": 32, "the rest": 1}, "shares_of_the_lowest_empty_state_percent": {"Mn 3d": 1, "F 2p": 1, "the rest": 97}}, "ground_state": {"method": "r²SCAN+U", "program": "our DFT code", "energy_above_hull_meV_per_atom": 0, "magnetic_order": "antiferromagnetic", "kind_of_order_is_decided_in_this_method": false}, "notes_on_the_results": {"notes": ["The rest of the states lies in shells that aren't named, such as most elements' outer s, or in no orbital, as between the atoms. At the conduction-band bottom it is so large that the named shells are a poor description. Most metals' empty p shells aren't projected on, so their neighbours' counts and shares take in part of that weight.", "The remaining notes are on the crystal's structure and ground state.", "The magnetic order is undecided, since the lowest states are too close to rank with confidence.", "The gap depends on the order: in r²SCAN+U and on the same k-points, another state, with a net moment of 5.0 μB per formula unit, has a gap that is 0.27 eV narrower."]}, "run_times": {"this_property": ["Our DFT code, r²SCAN+U single point with density of states (14 atoms, 120 k-points, 1,020-point k-mesh for the density of states, spin-polarised): 57 s on 16 vCPUs (Intel Xeon)."]}}